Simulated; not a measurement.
{"formula": "Hf5ZrN3", "space_group": "C2/m", "property": "relaxed structure and formation energy", "method": {"name": "r²SCAN", "program": "dft", "known_error": "On compounds other than oxides and halides in our tests, it missed measured formation enthalpies by 0.06 eV per atom and volumes by 1.6% on average. Its competing phases and elements may have used one too. Put on one zero, their energies agreed within 0.13 meV per atom in nine of ten, but about one magnetic run in fifty ended in another state."}, "notes": ["A learned potential took the relaxation's first steps, and DFT finished it. No distortion of lower symmetry was looked for, except any that an order of spins or orbitals brings, so the crystal may be unstable against one.", "The values with spin–orbit coupling rest on a further run, with no atom moved. All the others leave it out.", "The hull is built from a list of measured and predicted phases of these elements, in the same method. Most of those were relaxed by a learned potential and then loosely by DFT, which in a few left the potential's cell as it was.", "In our tests the cohesive energies of 22 transition metals missed by 0.4 eV per atom on average, and a compound carries its elements' errors in proportion.", "The states at the Fermi level are averaged over about 0.1 eV.", "A label such as Hf1 counts that element's sites, in the structure's order.", "The formation energy is relative to hcp Hf, ω-Zr (lower in r²SCAN than its usual form) and N₂ molecules.", "Our list of phases has no other structure of this formula, so none was compared."], "values": {"formation_energy_eV_per_atom": -1.352, "energy_above_hull_meV_per_atom": 12, "cohesive_energy_eV_per_atom": 7.12, "band_gap_eV": 0.0, "states_at_fermi_level_per_eV_per_atom": 0.41, "unenhanced_sommerfeld_coefficient_mJ_per_K2_per_mol_of_atoms": 0.96, "density_g_per_cm3": 12.22, "volume_Å3_per_atom": 15.49, "magnetic_order": "none", "formation_energy_with_spin_orbit_eV_per_atom": -1.353, "band_gap_with_spin_orbit_eV": 0.0, "states_at_fermi_level_with_spin_orbit_per_eV_per_atom": 0.41, "dimensions_of_bonding": 3, "is_polar": false, "nearest_neighbours_Å": {"Hf–N": 2.22, "Zr–N": 2.24}, "neighbours": {"Hf1 and Hf2": "3 N at 2.23 to 2.25 Å, 9 Hf at 3.08 to 3.26 Å and 2 Zr at 3.10 to 3.27 Å", "Hf3": "3 N (1 at 2.22, 1 at 2.24 and 1 at 2.25 Å), 10 Hf at 3.10 to 3.25 Å and 1 Zr at 3.25 Å", "Hf4": "3 N (1 at 2.23 and 2 at 2.24 Å), 8 Hf at 3.07 to 3.26 Å and 3 Zr (1 at 3.16 and 2 at 3.17 Å)", "Zr": "3 N (1 at 2.24, 1 at 2.25 and 1 at 2.27 Å) and 11 Hf at 3.10 to 3.27 Å", "N1 and N2": "4 Hf at 2.23 to 2.25 Å and 2 Zr at 2.24 to 2.25 Å [NHf₄Zr₂ octahedron, angles 87 to 93°]", "N3": "6 Hf at 2.24 Å [NHf₆ octahedron, angles 87 to 93°]", "N4": "5 Hf at 2.22 to 2.25 Å and 1 Zr at 2.27 Å [NHf₅Zr octahedron, angles 87 to 93°]"}, "lowest_mixture_of_other_formulas": [{"formula": "Hf3N2", "space_group": "R-3m", "share_of_atoms": 0.463, "formation_energy_eV_per_atom": -1.608, "structure_is_from": "the Materials Project"}, {"formula": "Hf3N", "space_group": "P6_322", "share_of_atoms": 0.37, "formation_energy_eV_per_atom": -1.051, "structure_is_from": "Alexandria"}, {"formula": "Zr2N", "space_group": "P4_2/mnm", "share_of_atoms": 0.167, "formation_energy_eV_per_atom": -1.38, "structure_is_from": "the Materials Project"}], "energy_above_that_mixture_meV_per_atom": 12}, "structure": {"cell": {"a": 9.995, "b": 7.527, "c": 8.25, "beta": 116.04}, "sites": [["Hf", "4g", 0, 0.2957, 0], ["Hf", "4i", 0.2355, 0, 0.0314], ["Hf", "4i", 0.4315, 0, 0.6362], ["Hf", "8j", 0.1663, 0.2041, 0.6673], ["Zr", "4i", 0.0991, 0, 0.3035], ["N", "2a", 0, 0, 0], ["N", "2c", 0, 0, 0.5], ["N", "4i", 0.333, 0, 0.8335], ["N", "4i", 0.3362, 0, 0.3339]], "relaxed_in": "r²SCAN", "before_relaxation": {"source": "a calculated one from the Alexandria database", "space_group": "C2/m", "cell": {"a": 10.037, "b": 7.553, "c": 8.288, "beta": 116.19}, "sites": [["Hf", "4g", 0, 0.2956, 0], ["Hf", "4i", 0.235, 0, 0.0307], ["Hf", "4i", 0.4317, 0, 0.6367], ["Hf", "8j", 0.1661, 0.2042, 0.6674], ["Zr", "4i", 0.0997, 0, 0.3043], ["N", "2a", 0, 0, 0], ["N", "2c", 0, 0, 0.5], ["N", "4i", 0.3329, 0, 0.8335], ["N", "4i", 0.337, 0, 0.3338]]}}, "notes_on_the_results": {"notes": ["Through their 3 N, Hf1 and Hf3 each share an edge with 1 Hf, and corners with 11 Hf (Hf–N–Hf 90 to 180°) and 2 Zr. Through its 3 N, Hf2 shares an edge with 1 Zr, and corners with 12 Hf (Hf–N–Hf 90 to 180°) and 1 Zr. Through its 3 N, Hf4 shares an edge with 1 Hf, and corners with 10 Hf (Hf–N–Hf 90 to 180°) and 3 Zr. Through its 3 N, Zr shares an edge with 1 Hf, and corners with 11 Hf and 2 Zr (Zr–N–Zr 180°).", "The relaxed crystal is itself among the listed phases, one from Alexandria.", "No lower state came from starting with parallel spins."]}, "run_times": {"relaxation_and_ground_state": ["The learned potential PET-MAD, first guess at the structure, which DFT may not use (18 atoms): 13 s on 4 vCPUs (AMD EPYC).", "r²SCAN single point, 5 runs (18 atoms): from 19 s (36 k-points, spin-polarised) to 3.8 min (320 k-points) on 4 vCPUs, summing to 6.8 min.", "r²SCAN relaxation (18 atoms, 144 k-points, 5 steps): 24 s on 16 vCPUs (AMD EPYC).", "r²SCAN single point with band energies (18 atoms, 189 k-points, bands at 268 k-points): 82 s on 4 vCPUs (AMD EPYC 9R45).", "r²SCAN single point with density of states (18 atoms, 75 k-points, 600-point k-mesh for the density of states): 24 s on 16 vCPUs (Intel Xeon).", "r²SCAN+SOC single point with density of states (18 atoms, 75 k-points, 600-point k-mesh for the density of states): 2.1 min on 16 vCPUs (AMD EPYC).", "Together these used 80 vCPU-minutes."]}}